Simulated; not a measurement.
{"formula": "BiAuS2", "space_group": "P2/c", "property": "orbital make-up of the electronic states", "method": {"name": "r²SCAN+rVV10, with Löwdin's projections of the states", "program": "our DFT code", "known_error": "In our tests on 61 crystals, our DFT code and VASP agreed within 0.05 eV on a centre and 1 point on a share nine times in ten, but another choice of orbitals often changes a share by 10 to 60% of itself, and typically moves a centre by 0.1 eV, or by 0.3 for an early metal's d and 0.7 for a metal's p."}, "notes": ["Our DFT code projects the states on free atoms' orbitals, made orthogonal by Löwdin's method, and our own script averages over energy, so counts and shares are approximate.", "A shell's centre is the mean energy of the middle 80% of its filled states, over all its element's atoms, and its marks are the means around their 10% and 90% points. Its count includes its share of the bonds, so a formally empty shell has one too.", "Energies are from the valence-band top, and states are counted down to −12 eV, or −17 for Bi 6s, Bi 6p and S 3p. A shell may have gaps between its marks, so its centre is a mean and needn't be a level. Weight in a distant band can pull a mark far out, and the centre too.", "The shares of the highest filled and the lowest empty state are means over any states that are degenerate with them. Those within 0.3 eV can differ, since a flatter band nearby can outweigh that state.", "The rest of the states lies in shells that aren't named, such as most elements' outer s, or in no orbital, as between the atoms. Most metals' empty p shells aren't projected on, so their neighbours' counts and shares take in part of that weight.", "These states are calculated without spin–orbit coupling, which would split Au 5d and Bi 6p, and could mix or swap the make-up of the band edges.", "The remaining notes are on the crystal's structure and ground state.", "Without spin–orbit coupling, the gap in r²SCAN+rVV10 of a compound of Pb, Bi or Po can be far wider than the real one, as it is in PbTe and Bi₂Te₃.", "With spin–orbit coupling a gap in r²SCAN+rVV10 is usually too narrow, so it needn't be nearer the real one than the gap without."], "values": {"filled_shells": {"Bi 6s": {"electrons_per_atom": 2.0, "centre_eV": -10.39, "lower_mark_eV": -14.3, "upper_mark_eV": -3.2}, "Bi 6p": {"electrons_per_atom": 2.2, "centre_eV": null, "lower_mark_eV": null, "upper_mark_eV": -1.8}, "Au 5d": {"electrons_per_atom": 9.6, "centre_eV": -3.04, "lower_mark_eV": -4.9, "upper_mark_eV": -1.6}, "S 3p": {"electrons_per_atom": 4.7, "centre_eV": -3.13, "lower_mark_eV": -6.0, "upper_mark_eV": -0.9}}, "shares_within_0.3_eV_of_the_valence_band_top_percent": {"S 3p": 64, "Au 5d": 18, "Bi 6s": 9, "Bi 6p": 3, "the rest": 6}, "shares_within_0.3_eV_of_the_conduction_band_bottom_percent": {"Bi 6p": 71, "S 3p": 12, "Au 5d": 1, "the rest": 16}, "shares_of_the_highest_filled_state_percent": {"S 3p": 69, "Au 5d": 17, "Bi 6s": 10, "Bi 6p": 2, "the rest": 2}, "shares_of_the_lowest_empty_state_percent": {"Bi 6p": 74, "S 3p": 9, "the rest": 17}}, "structure": {"cell": {"a": 7.018, "b": 4.33, "c": 7.037, "beta": 95.85}, "sites": [["Bi", "2e", 0, 0.3072, 0.25], ["Au", "2b", 0.5, 0.5, 0], ["S", "4g", 0.2138, 0.2547, 0.929]], "relaxed_in": "r²SCAN+rVV10", "starting_structure": "a calculated one from the Alexandria database"}, "ground_state": {"method": "r²SCAN+rVV10", "program": "our DFT code", "energy_above_hull_meV_per_atom": 59, "magnetic_order": "none"}, "notes_on_the_results": {"notes": ["Part of Bi 6p lies far down, among the s bands, which pull its lower mark down to −12.2 eV, and can pull its centre too, which comes out at −4.64 eV, so neither is given as a value.", "The remaining notes are on the crystal's structure and ground state.", "The crystal's relaxation began in space group P1 with 8 atoms in the primitive cell, and ended within 0.03 Å of the higher symmetry of space group P2/c."]}, "run_times": {"this_property": ["Our DFT code, r²SCAN+rVV10 single point with density of states (8 atoms, 140 k-points, 832-point k-mesh for the density of states): 44 s on 16 vCPUs (Intel Xeon)."]}}